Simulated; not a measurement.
{"formula": "MgMn3F8", "space_group": "Pm-3m", "property": "phonon spectrum", "method": {"name": "harmonic phonons by finite displacements in r²SCAN+U", "program": "Our DFT code for the forces and phonopy 4.13 for the interpolation, with our own scripts for the force constants and sums", "known_error": "In our tests of r²SCAN, 11 of 136 crystals with a measured structure had an imaginary mode, and in 7 crystals whose lowest mode was at 20i to 73i cm⁻¹, VASP's lay within 9 cm⁻¹ of it."}, "notes": ["The force constants are from frozen waves at 6 distinct wavevectors, on a superlattice that is at least 10 Å across.", "Its magnetic state has less symmetry than its space group, as has any distortion that comes with it, which can split modes, and where it makes two kinds of one named point, the softer is listed.", "The LO–TO splitting is from Born charges and ε∞ found by perturbation theory in our DFT code with PBEsol+U, on the crystal as relaxed in PBEsol+U, with a U of 3.9 eV on Mn, so the longitudinal modes and the highest frequency are less sure than the rest.", "The optical frequencies at Γ are without the shift of the longitudinal modes.", "The zone's boundary is listed only where a wave doubles the cell.", "The dispersion's lines are in the reciprocal axes of the conventional cell, and run from Γ up to the wave that doubles the primitive cell. A point with * is interpolated, which is least sure for the lowest branches, and can make a real mode imaginary. At ζ = 0 the longitudinal modes have their shift for that direction. The moments make some equivalent directions unlike. Each line is only one of those, and its indices don't say which.", "A negative frequency is an imaginary one.", "The remaining notes are on the crystal's structure and ground state.", "In our tests on five chlorides and bromides, the gap in r²SCAN with a U was up to 1.5 eV too narrow. We have tested no fluoride, whose gap may be several eV too narrow.", "r²SCAN+U can choose the wrong magnetic order, or give one to a crystal that really has none."], "caution": "Some of these results are doubtful; see the notes after them.", "values": {"has_imaginary_modes": true, "most_imaginary_frequency_cm-1": -144, "most_imaginary_at": "Γ", "highest_frequency_cm-1": 467, "optical_frequencies_at_gamma_cm-1": [-144, -45, -43, 54, 54, 55, 126, 126, 127, 154, 154, 154, 172, 172, 172, 215, 216, 216, 309, 310, 310, 353, 354, 354, 388, 388, 388, 392, 392, 393, 425, 452, 452], "highest_longitudinal_frequency_at_gamma_cm-1": 462, "frequencies_at_zone_boundary_cm-1": {"X": [-89, -69, 43, 44, 76, 77, 78, 92, 158, 170, 186, 187, 194, 195, 210, 223, 223, 229, 239, 248, 248, 274, 274, 278, 326, 326, 370, 372, 373, 375, 389, 410, 418, 437, 454, 467], "M": [38, 55, 55, 101, 128, 131, 144, 144, 194, 200, 200, 214, 215, 220, 242, 242, 248, 248, 250, 252, 293, 295, 295, 297, 302, 302, 319, 335, 341, 382, 390, 390, 404, 418, 428, 428], "R": [125, 125, 129, 129, 129, 148, 148, 149, 224, 248, 248, 248, 265, 265, 266, 270, 270, 271, 271, 273, 273, 279, 280, 309, 313, 313, 318, 318, 318, 358, 373, 373, 373, 381, 381, 382]}, "dispersion_cm-1": {"(ζ, 0, 0)": {"ζ = 0": [-144, -45, -43, 0, 0, 0, 54, 54, 55, 126, 126, 127, 154, 154, 154, 172, 173, 173, 215, 216, 309, 309, 310, 353, 354, 354, 379, 388, 388, 392, 392, 393, 425, 452, 452, 462], "ζ = 1/4*": [-120, 18, 24, 25, 26, 83, 84, 116, 118, 126, 156, 165, 165, 176, 179, 179, 194, 194, 210, 211, 288, 291, 291, 331, 359, 360, 369, 370, 383, 385, 386, 400, 423, 446, 453, 465], "ζ = 1/2": [-89, -69, 43, 44, 76, 77, 78, 92, 158, 170, 186, 187, 194, 195, 210, 223, 223, 229, 239, 248, 248, 274, 274, 278, 326, 326, 370, 372, 373, 375, 389, 410, 418, 437, 454, 467]}, "(ζ, ζ, 0)": {"ζ = 0": [-144, -45, -43, 0, 0, 0, 54, 54, 55, 126, 126, 127, 154, 154, 154, 172, 173, 173, 215, 216, 309, 309, 310, 353, 354, 354, 379, 388, 388, 392, 392, 393, 425, 452, 452, 462], "ζ = 1/4*": [-87, 35, 63, 87, 97, 121, 129, 141, 147, 148, 156, 169, 171, 181, 188, 196, 208, 210, 211, 239, 271, 276, 287, 333, 341, 362, 363, 366, 370, 373, 390, 392, 418, 442, 448, 448], "ζ = 1/2": [38, 55, 55, 101, 128, 131, 144, 144, 194, 200, 200, 214, 215, 220, 242, 242, 248, 248, 250, 252, 293, 295, 295, 297, 302, 302, 319, 335, 341, 382, 390, 390, 404, 418, 428, 428]}, "(ζ, ζ, ζ)": {"ζ = 0": [-144, -45, -43, 0, 0, 0, 54, 54, 55, 126, 126, 127, 154, 154, 154, 172, 173, 173, 215, 216, 309, 309, 310, 353, 354, 354, 379, 388, 388, 392, 392, 393, 425, 452, 452, 462], "ζ = 1/4*": [83, 99, 99, 133, 133, 133, 147, 155, 156, 160, 160, 175, 184, 184, 196, 208, 208, 210, 231, 232, 257, 285, 285, 338, 339, 349, 361, 364, 364, 369, 381, 381, 410, 434, 436, 436], "ζ = 1/2": [125, 125, 129, 129, 129, 148, 148, 149, 224, 248, 248, 248, 265, 265, 266, 270, 270, 271, 271, 273, 273, 279, 280, 309, 313, 313, 318, 318, 318, 358, 373, 373, 373, 381, 381, 382]}}, "density_of_states": {"bin_width_cm-1": 25, "percent_of_modes": [0, 1, 3, 4, 5, 8, 6, 9, 9, 7, 6, 6, 3, 6, 7, 8, 4, 5, 1], "percent_imaginary": 1.7}, "mean_frequency_cm-1": null, "zero_point_energy_meV_per_atom": null, "vibrational_entropy_J_per_K_mol_atoms": null, "isochoric_heat_capacity_J_per_K_mol_atoms": null}, "structure": {"cell": {"a": 5.117}, "sites": [["Mg", "1a", 0, 0, 0], ["Mn", "3c", 0, 0.5, 0.5], ["F", "8g", 0.2451, 0.2451, 0.2451]], "relaxed_in": "r²SCAN+U (U = 1.7 eV on Mn)", "starting_structure": "a calculated one from the Alexandria database"}, "ground_state": {"method": "r²SCAN+U", "program": "our DFT code", "energy_above_hull_meV_per_atom": 68, "magnetic_order": "antiferromagnetic", "kind_of_order_is_decided_in_this_method": false}, "notes_on_the_results": {"notes": ["There are imaginary modes at 3 of the 6 wavevectors that were calculated. The lowest calculated mode is 144i cm⁻¹ at Γ. It has 100% of its kinetic energy on F. F moves furthest. So the crystal would distort at 0 K, unless zero-point motion prevents it. Heat can make such a structure stable, which harmonic phonons can't show.", "The sums over the modes don't count as values, since they need every mode to be real. With every imaginary mode, which is 1.6% of all, taken as a real one of the same size, the sums over the zone give a mean frequency of 251 cm⁻¹, a zero-point energy of 46.6 meV per atom, and at 298 K an entropy of 25.3 and a heat capacity of 21.7 J/(K·mol of atoms).", "The forces are those of its calculated antiferromagnetic order at 0 K.", "The remaining notes are on the crystal's structure and ground state.", "The magnetic order is undecided, since the lowest states are too close to rank with confidence.", "The gap depends on the order: in r²SCAN+U and on the same k-points, another state, with a net moment of 5.0 μB per formula unit, has a gap that is 0.19 eV narrower."]}, "run_times": {"this_property": ["Our DFT code, r²SCAN+U single point (24 atoms, 64 k-points, spin-polarised): 46 s on 4 vCPUs (Intel Xeon).", "Our DFT code, r²SCAN+U single point, 48 runs (spin-polarised): from 9 s (24 atoms, 64 k-points) to 52 s (48 atoms, 32 k-points) on 16 vCPUs, summing to 22 min.", "Our DFT code, PBEsol+U single point, 2 runs (24 atoms, spin-polarised): 22 s (75 k-points) and 37 s (150 k-points) on 4 vCPUs (Intel Xeon).", "Our DFT code, PBEsol+U relaxation (24 atoms, 75 k-points, spin-polarised, 5 steps): 13 s on 16 vCPUs (Intel Xeon).", "Our DFT code, PBEsol+U single point with band energies, 2 runs (24 atoms, 150 k-points, spin-polarised): 10 s (bands at 12 k-points) and 18 s (bands at 44 k-points) on 16 vCPUs (Intel Xeon).", "Our DFT code, PBEsol+U DFPT permittivity and Born charges with their ground state (24 atoms, 75 k-points, further k-points of its own for the field's response, spin-polarised): 34 s on 16 vCPUs (Intel Xeon).", "phonopy, phonon spectrum and thermal properties from given force constants (12 atoms): 3 s on 4 vCPUs (AMD EPYC).", "phonopy, phonon density of states from given force constants (12 atoms): 2 s on 4 vCPUs (AMD EPYC).", "phonopy, phonon dispersion from given force constants (12 atoms): 2 s on 4 vCPUs (AMD EPYC).", "Together these used 6.3 vCPU-hours."]}}